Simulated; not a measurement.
{"formula": "MnO2", "space_group": "P4_2/mnm", "property": "electronic permittivity and Born charges", "method": {"name": "HSE06 perturbation theory, with the ions held, on the structure from r²SCAN+U (U = 1.7 eV on Mn), in its magnetic order", "program": "dft", "known_error": "In our tests of HSE06 on 15 magnetic insulators, beside four in which it gave no value or didn't finish, the electronic permittivity was typically 6% from the measured one, and no crystal's mean error was much over 10%, except in two compounds of Eu, whose values were 20 and 51% too high."}, "notes": ["The indices and the reflectance, at normal incidence, hold well below the gap and above the vibrations, and the polarisability is by Clausius and Mossotti's relation. A single permittivity is a mean over directions, and the single index and the reflectance follow from the mean electronic permittivity. The principal indices are listed lowest first, and the birefringence is their spread.", "Tensors have x along a and y in the plane of a and b, and a Born tensor is that of the atom at its site's listed position, with a row for each direction of the field.", "The structure's stability wasn't tested in HSE06.", "The remaining notes are on the crystal's structure and ground state.", "In our tests on oxides, the gap in r²SCAN with a U missed measured ones by 0.5 eV on average, and was about as often too wide as too narrow.", "r²SCAN+U can choose the wrong magnetic order, or give one to a crystal that really has none."], "caution": "Some of these results are doubtful; see the notes after them.", "structure": {"cell": {"a": 4.387, "c": 2.88}, "sites": [["Mn", "2a", 0, 0, 0], ["O", "4f", 0.3052, 0.3052, 0]], "relaxed_in": "r²SCAN+U (U = 1.7 eV on Mn)", "starting_structure": "a measured one from the Crystallography Open Database"}, "values": {"electronic_permittivity": 8.5, "refractive_index": 2.92, "principal_refractive_indices": [2.846, 2.846, 3.05], "birefringence": 0.204, "reflectance_below_the_gap": 0.239, "electronic_polarisability_Å3_per_formula_unit": 4.73, "electronic_permittivity_tensor": [[8.1, 0, 0], [0, 8.1, 0], [0, 0, 9.3]], "born_charges_e": [{"site": "Mn", "mean": 5.52, "tensor": [[5.29, 1.3, 0], [1.3, 5.29, 0], [0, 0, 5.99]]}, {"site": "O", "mean": -2.76, "tensor": [[-2.64, -1.73, 0], [-1.73, -2.64, 0], [0, 0, -2.99]]}]}, "measured": ["Measured: refractive index 2.4 (pyrolusite, at 589 nm)."], "ground_state": {"method": "r²SCAN+U", "program": "dft", "energy_above_hull_meV_per_atom": 0, "magnetic_order": "antiferromagnetic"}, "notes_on_the_results": {"notes": ["Where the gap without exact exchange is narrow or closed, as it is here, HSE06's electronic permittivity can be far off."]}, "run_times": {"this_property": ["HSE06 single point (6 atoms, 144 k-points, spin-polarised): 13 s on 16 vCPUs (Intel Xeon).", "HSE06 DFPT permittivity and Born charges with their ground state (6 atoms, 144 k-points, 640-point k-mesh for the field's response in a reduced basis, 36-point k-mesh for the exact exchange in that response, spin-polarised): 7.5 min on 16 vCPUs (AMD EPYC).", "Together these used 2.1 vCPU-hours."]}}